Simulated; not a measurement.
{"formula": "AgHg2InSe4", "space_group": "I-42m", "property": "plasma frequency and Fermi velocity", "method": {"name": "r²SCAN+rVV10", "program": "The DFT code and BoltzTraP2 26.3.1", "known_error": "In our tests on 28 metals, its plasma frequencies missed the measured ones by 13% in the median and were mostly too high, most of all in the magnets Fe and FeSn, at 1.7 and 2.6 times the measured."}, "notes": ["The remaining notes are on the crystal's structure and ground state.", "r²SCAN+rVV10 puts Cu's and Ag's filled d levels too high, so such a compound's gap is typically 0.6 to 1.1 eV too narrow, and can close."], "caution": "Some of these results are doubtful; see the notes after them.", "structure": {"cell": {"a": 6.132, "c": 12.042}, "sites": [["Ag", "2a", 0, 0, 0], ["Hg", "4d", 0, 0.5, 0.25], ["In", "2b", 0, 0, 0.5], ["Se", "8i", 0.2482, 0.2482, 0.3787]], "relaxed_in": "r²SCAN+rVV10", "starting_structure": "a calculated one from the Alexandria database"}, "values": {"plasma_frequency_eV": null, "rms_fermi_velocity_1e5_m_per_s": null, "resistivity_times_mean_free_path_1e-16_ohm_m2": null}, "ground_state": {"method": "r²SCAN+rVV10", "program": "dft", "energy_above_hull_meV_per_atom": 13, "magnetic_order": "none"}, "notes_on_the_results": {"notes": ["BoltzTraP2 interpolated the bands from 13022 irreducible k-points. The sums over the Fermi surface are at 300 K, without spin–orbit coupling. The plasma frequency is Drude's, unscreened. All electrons are taken to have one mean free path λ, which isn't calculated. Correlations that make electrons heavier are left out. The figures below failed a check, so they are only a guide, and aren't given as values.", "The plasma frequency is 0.17 eV in the ab plane and 0.21 along c, with a root mean square of 0.19. The root-mean-square velocity is 4.46 × 10⁵ m/s. On their own k-mesh, these sums have 0.002 states per eV and atom at the Fermi level.", "The resistivity times λ is 9500 × 10⁻¹⁶ Ω m² in the ab plane and 6400 along c, with a harmonic mean of 8200. A product of over 999 isn't given as a value, since it is only rough, and the k-mesh's noise can make it far too low.", "With under 0.02 states per eV and atom at the Fermi level the sums are unsure, since the k-meshes may miss or misjudge such small pockets of carriers. The valence and conduction bands overlap by next to nothing, if at all, so the number of carriers depends strongly on the temperature.", "These figures aren't quite converged: between the two densest k-meshes that were used, the lowest, the middle and the highest plasma frequency differ by 0.01, 0.01 and 0.01 eV, and their root mean square by 4%.", "A plasma frequency under 0.2 eV may be mostly the k-mesh's noise."]}, "run_times": {"this_property": ["r²SCAN+rVV10 single point with band energies (8 atoms, 200 k-points, bands at 46 k-points): 22 s on 4 vCPUs (AMD EPYC).", "r²SCAN+rVV10 single point with band energies, 18 runs (8 atoms, 200 k-points): from 13 s (bands at 100 k-points) to 91 s (bands at 1,861 k-points) on 16 vCPUs (AMD EPYC), summing to 16 min.", "BoltzTraP2, band interpolation and Boltzmann transport, 4 runs (8 atoms, 4 bands): from 1 s (46 irreducible k-points) to 10 s (1,590 irreducible k-points) on 4 vCPUs (AMD EPYC), summing to 15 s.", "BoltzTraP2, band interpolation and Boltzmann transport, 2 runs (8 atoms, 4 bands): 1.7 min (4,641 irreducible k-points) and 16 min (13,022 irreducible k-points) on 32 vCPUs.", "Together these used 14 vCPU-hours."]}}